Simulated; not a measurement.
{"formula": "NiVSe2", "space_group": "P2_1/m", "property": "band gap", "method": {"name": "HSE06, without phonons or spin–orbit coupling", "program": "dft", "known_error": "In our tests on 44 magnetic insulators of 3d metals, HSE06 missed the measured gap, mostly an edge of absorption, by 0.7 eV on average, and was usually too wide."}, "notes": ["HSE06 can open a false gap in a magnetic chalcogenide, pnictide or intermetallic compound of V, Cr, Fe, Co or Ni that is really a metal, or make a real gap far too wide: in one of our tests three times the measured one.", "The remaining notes are on the crystal's structure and ground state.", "Without a U, r²SCAN can turn an insulating sulfide or selenide with moments into a metal, as r²SCAN did GaV₄S₈ in our tests, though most such metals had no gap in HSE06 either.", "r²SCAN can give a metal moments that are too large, or that the real one lacks, and can choose the wrong order."], "structure": {"cell": {"a": 6.405, "b": 3.66, "c": 6.587, "beta": 108.13}, "sites": [["Ni", "2e", 0.1057, 0.25, 0.109], ["V", "2e", 0.2938, 0.25, 0.5245], ["Se", "2e", 0.4932, 0.25, 0.2433], ["Se", "2e", 0.9948, 0.25, 0.7169]], "relaxed_in": "r²SCAN", "starting_structure": "a calculated one from the Alexandria database"}, "values": {"band_gap_eV": 0.37, "gap_type": "direct", "valence_top_at": "Γ", "conduction_bottom_at": "Γ", "least_direct_gap_eV": 0.37}, "ground_state": {"method": "r²SCAN", "program": "dft", "energy_above_hull_meV_per_atom": 70, "band_gap_eV": 0.0, "magnetic_order": "ferrimagnetic"}, "notes_on_the_results": {"notes": ["Both edges belong to the majority spin."]}, "run_times": {"this_property": ["HSE06 single point with band energies, 5 runs (8 atoms, 96 k-points, spin-polarised): from 1.7 min (bands at 5 k-points) to 2.8 min (bands at 11 k-points) on 16 vCPUs (Intel Xeon), summing to 11 min.", "PBEsol+U single point, 2 runs (8 atoms, 16 k-points, spin-polarised): 7 to 11 s each on 4 vCPUs (Intel Xeon).", "PBEsol+U search for the lowest filling of the orbitals (8 atoms, 16 k-points, spin-polarised, light settings): 2.5 min on 4 vCPUs (Intel Xeon).", "Together these used 3.2 vCPU-hours."]}}